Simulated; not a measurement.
{"formula": "Cd6PdO8", "space_group": "Fm-3m", "property": "Bader charges", "method": {"name": "r²SCAN, with Bader's analysis of the density", "program": "our DFT code", "known_error": "In our tests on over 100 crystals, our DFT code's and VASP's mean charges of an element differed by 0.01 e in the median, and by about 0.3 e at most, in perchlorates, where our DFT code's match a calculation with all the electrons."}, "notes": ["Sites are numbered by element in the order of the structure's list, and are given only where an element's atoms differ by 0.05 e or more.", "A Bader charge is not an oxidation state: in a salt it's usually smaller, and in an alloy it also counts how the atoms share the space.", "Our own script averages the atoms' charges, and gives any maximum of the density on a bond between two like atoms of a non-metal or metalloid to those atoms.", "The remaining notes are on the crystal's structure and ground state.", "The gap of an oxide of Zn, Cd, In or tetravalent Sn in r²SCAN is often half the real one."], "structure": {"cell": {"a": 9.314}, "sites": [["Cd", "24d", 0, 0.25, 0.25], ["Pd", "4a", 0, 0, 0], ["O", "8c", 0.25, 0.25, 0.25], ["O", "24e", 0.217, 0, 0]], "relaxed_in": "r²SCAN", "starting_structure": "a calculated one, made by putting other elements into a structure from the Materials Project or the Crystallography Open Database and relaxing it with the learned potential PET-OMat"}, "values": {"mean_charges_e": {"Cd": 1.27, "Pd": 1.44, "O": -1.14}, "charges_of_unlike_sites_e": {"O1": -1.25, "O2": -1.1}, "mean_basin_volumes_Å3": {"Cd": 14.5, "Pd": 10.7, "O": 12.8}}, "ground_state": {"method": "r²SCAN", "program": "our DFT code", "energy_above_hull_meV_per_atom": 0, "magnetic_order": "none"}, "run_times": {"this_property": ["Our DFT code, r²SCAN single point with Bader charges (15 atoms, 6×6×6 k-mesh): 36 s on 4 vCPUs (Intel Xeon)."]}}